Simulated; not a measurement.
{"formula": "Tl2LaMnBr8", "space_group": "P-1", "property": "magnetic ground state among collinear orders", "method": {"name": "r²SCAN+U+rVV10 (U = 1.7 eV on Mn)", "program": "dft", "known_error": "On oxides and halides with a U in our tests, it told rightly whether a magnet has a net moment or is an antiferromagnet in 158 of 184, missed measured ordered moments by 0.3 μB on average, and gave an order to 10 of 11 that really have none. Its competing phases and elements may have used any of our builds. Put on one zero, their energies agreed within 0.13 meV per atom in nine of ten, but about one magnetic run in fifty ended in another state."}, "notes": ["The moments are spins alone, and a site's is that within a sphere whose radius is about 0.4 of its atom's shortest bond.", "A label such as Br1 counts that element's sites, in the structure's order.", "The values with spin–orbit coupling rest on a further run, with no atom moved and the spins started along c. All the others leave it out.", "In our tests on five chlorides and bromides, the gap in r²SCAN with a U was up to 1.5 eV too narrow."], "caution": "Some of these results are doubtful; see the notes after them.", "structure": {"cell": {"a": 6.765, "b": 7.241, "c": 8.389, "alpha": 77.5, "beta": 74.47, "gamma": 87.7}, "sites": [["Tl", "2i", 0.5628, 0.5268, 0.705], ["La", "1a", 0, 0, 0], ["Mn", "1b", 0, 0, 0.5], ["Br", "2i", 0.1296, 0.6823, 0.5689], ["Br", "2i", 0.2711, 0.0769, 0.2141], ["Br", "2i", 0.2175, 0.6459, 0.0144], ["Br", "2i", 0.2674, 0.143, 0.658]], "relaxed_in": "r²SCAN+U+rVV10 (U = 1.7 eV on Mn)", "starting_structure": "a calculated one from the Alexandria database"}, "values": {"magnetic_order": "ferromagnetic", "kind_of_order_is_decided_in_this_method": false, "net_moment_μB_per_formula_unit": 4.0, "magnetisation_T": 0.12, "site_moments_μB": {"Mn": 4.02, "Br1": -0.07, "Br2": -0.05}, "with_spin_orbit": {"sizes_of_spin_moments_μB": {"Mn": 4.02}, "net_spin_moment_μB_per_formula_unit": 4.01}, "without_it_on_the_same_k_points": {"sizes_of_spin_moments_μB": {"Mn": 4.02}, "net_spin_moment_μB_per_formula_unit": 4.0}, "list_of_orders": [{"order": "parallel spins", "energy_meV_per_magnetic_atom": 0}, {"order": "spins opposed in none of the Mn–Mn pairs at 6.77 Å, all at 7.24 Å and none at 8.39 Å", "energy_meV_per_magnetic_atom": 0.5}, {"order": "spins opposed in none of the Mn–Mn pairs at 6.77 Å, all at 7.24 Å and all at 8.39 Å", "energy_meV_per_magnetic_atom": 1.1}, {"order": "spins opposed in none of the Mn–Mn pairs at 6.77 Å, none at 7.24 Å and all at 8.39 Å", "energy_meV_per_magnetic_atom": 1.5}, {"order": "spins opposed in all of the Mn–Mn pairs at 6.77 Å, none at 7.24 Å and all at 8.39 Å", "energy_meV_per_magnetic_atom": 1.5}]}, "ground_state": {"method": "r²SCAN+U+rVV10", "program": "dft", "energy_above_hull_meV_per_atom": 113}, "notes_on_the_results": {"notes": ["By their coarse meshes of k-points, the list's energies can be several meV off.", "The crystal's relaxation moved far from the starting structure.", "The magnetic order is undecided, since the lowest states are too close to rank with confidence. One of them has opposed spins and no net moment, and the values are for another.", "This is the lowest state found from 12 collinear starts. The list's distances and energies, per Mn, are from rougher runs with fewer k-points, on the structure relaxed from parallel spins. With the full k-points, and relaxed only where that promised a gain, the best other state lies 0.1 meV per Mn higher. The list leaves out further states, from +2.1 up.", "The electrons with a U may settle in several states, and this is the lowest that a search found in this cell."]}}